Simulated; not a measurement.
{"formula": "CaF2", "space_group": "Fm-3m", "property": "dielectric response", "method": {"name": "r²SCAN perturbation theory, at 0 K", "program": "dft", "known_error": "In our tests against measurements, in r²SCAN, electronic permittivities of main-group and closed-shell compounds were typically 4% too high (65 crystals), and static ones under 20 were 4% off (85, mostly measured at room temperature)."}, "notes": ["The indices and the reflectance, at normal incidence, hold well below the gap and above the vibrations, and the polarisability is by Clausius and Mossotti's relation.", "The listed frequencies are harmonic, at Γ and transverse, with each degenerate set given once. Stability away from Γ wasn't calculated.", "The remaining notes are on the crystal's structure and ground state.", "The gap of a halide in r²SCAN is typically 25 to 35% too narrow, by our tests."], "caution": "The crystal's structure or ground state is in some doubt; see the notes after the results.", "structure": {"cell": {"a": 5.439}, "sites": [["Ca", "4a", 0, 0, 0], ["F", "8c", 0.25, 0.25, 0.25]], "relaxed_in": "r²SCAN", "starting_structure": "a measured one from the Crystallography Open Database"}, "values": {"static_permittivity": 7.21, "electronic_permittivity": 2.19, "ionic_permittivity": 5.02, "refractive_index": 1.48, "principal_refractive_indices": [1.48, 1.48, 1.48], "birefringence": 0.0, "reflectance_below_the_gap": 0.038, "electronic_polarisability_Å3_per_formula_unit": 2.73, "static_permittivity_tensor": [[7.21, 0, 0], [0, 7.21, 0], [0, 0, 7.21]], "electronic_permittivity_tensor": [[2.19, 0, 0], [0, 2.19, 0], [0, 0, 2.19]], "born_charges_e": [{"site": "Ca", "mean": 2.35}, {"site": "F", "mean": -1.17}], "infrared_active_frequencies_cm-1": [262], "permittivity_that_each_adds": [5.02], "other_optical_frequencies_cm-1": [328], "highest_polar_longitudinal_frequency_cm-1": 476}, "measured": ["The measured static permittivity is 6.8, at 300 K, by the method of substitution, on single crystals (Andeen et al., Journal of Applied Physics, 1971).", "The measured electronic permittivity is 2.05, at 300 K, by infrared reflectivity, on a single crystal (Aleshchenko et al., arXiv:2012.01962, 2020).", "The measured refractive index is 1.429, for light of 1 μm, at 295 K, by minimum-deviation refractometry, on a single crystal (Leviton et al., arXiv:0805.0096, 2008).", "A static permittivity can change greatly with temperature where a phonon is soft.", "An index that is measured with visible or near-infrared light lies above its long-wavelength limit, and the more so the nearer the light is to the gap.", "Measured: electronic permittivity 2.044 (fluorite, 200 K).", "Measured: electronic permittivity 2.056 (at visible frequencies).", "Measured: electronic permittivity 2.04.", "Measured: highest zone-centre phonon 320 cm⁻¹ (fluorite, Raman spectroscopy).", "Measured: highest zone-centre phonon 323 cm⁻¹ (fluorite, single crystal, 300 K, Raman spectroscopy).", "Measured: refractive index 1.431 (fluorite, at 760.8 nm, 293 K).", "Measured: refractive index 1.43 (fluorite, at 1000 nm).", "Measured: refractive index 1.4 (at 4000 nm).", "Measured on CaF2 (Fm-3m): size of the birefringence 0.0025 (evaporated film, from columnar microstructure, optic axis normal to film).", "Measured: static permittivity 6.64 (303 K).", "Measured: static permittivity 6.81 (fluorite).", "Measured: static permittivity 6.76 (at 100 kHz).", "Measured: zone-centre LO phonon 473 cm⁻¹ (fluorite).", "Measured: zone-centre LO phonon 482 cm⁻¹ (cubic, 298 K).", "Measured: zone-centre LO phonon 468 cm⁻¹ (fluorite, 200 K)."], "ground_state": {"method": "r²SCAN", "program": "dft", "energy_above_hull_meV_per_atom": 0, "magnetic_order": "none"}, "notes_on_the_results": {"notes": ["The ions' part of the static permittivity comes from the vibration at 262 cm⁻¹, whose kinetic energy is 51% F and 49% Ca.", "The lowest optical vibration's kinetic energy is 51% F and 49% Ca, and the highest one's 100% F.", "The structure's symmetry forbids piezoelectricity.", "The remaining notes are on the crystal's structure and ground state.", "Only estimates put some other structures of this formula higher, so one may still be lower. They rest partly on a stored DFT result in the DFT code's r²SCAN+rVV10, shifted by a fit to the scale of the DFT code's r²SCAN, and partly on a structure that a learned potential relaxed, and DFT didn't."]}, "run_times": {"this_property": ["r²SCAN DFPT Γ-point phonons, permittivity and Born charges with their ground state (3 atoms, 6×6×6 k-mesh): 9 s on 4 vCPUs (Intel Xeon)."]}}